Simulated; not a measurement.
{"material": "amorphous Hf₀.₇Si₀.₃O₂ on monolayer MoSe₂", "family": "amorphous insulators on monolayer channels", "design": {"channel": "MoSe2", "host": "Hf", "guest": "Si", "share": 0.3, "nitrogen": 0}, "what": "one periodic stack of amorphous Hf₀.₇Si₀.₃O₂ and monolayer MoSe₂, with two interfaces", "formula": "Hf28Mo12H8O84Se24Si12", "method": "A stack is periodic, with one perfect trigonal prismatic sheet of 12 formula units between the two faces of a film of the insulator. The film was melted and quenched alone by the learned potential PET-MAD, with every mass set to 25 u, and four hydrogens on each face, which extra anions balance (two H₂O in an oxide). Restraints kept it within 21 Å, the anions apart, and each hydrogen on an anion near its face. That potential, with D3's dispersion, laid the sheet on the film and set the stack's height. Then r²SCAN+rVV10 relaxed its atoms for up to about eight steps at Γ, and r²SCAN at one other k-point lined up the sheet and the film's middle by the potentials at their atoms. The insulator's edges are medians over 6 cells of the glass alone, which PET-MAD quenched and r²SCAN relaxed. They are from PBE0 with 1/ε∞ of exact exchange, in one snapshot of PET-MAD's zero-point and 300 K vibrations. The sheet is cut from the 2H crystal, as r²SCAN+rVV10 relaxes that. Its edges are the free sheet's in HSE06, each moved as spin–orbit coupling moves r²SCAN's. The code is our DFT code, but for the crystal, the spin–orbit shifts and the glass's ε∞, which are VASP's.", "check_against_measurements": {"summary": "This method failed its check, against 20 barriers for holes by photoemission on MoS₂ and WS₂ of one or more layers. A change of insulator was 1.31 eV off (root mean square), where 0.5 was allowed and predicting no change gives 1.28. The values were 1.0 eV off, and the worst, one each of TiO₂ and ZnO, 2.5 eV. Three changes of channel on silica were 0.95 eV off, against 0.57. Six conduction edges by internal photoemission were from 0.4 eV too low to 1.4 eV too high. These figures are from before hydrogen was tethered to the anions in the melt. The channel's gap, which the barrier for electrons subtracts, is unchecked, as are the density, the permittivity and the bonds.", "properties": {}}, "caveats": ["The barriers rest on the dipoles of the film's faces, which the potential and the assumed amount of hydrogen set, and the standard errors leave that out. The potential feels no long-range field, and nothing keeps a film unpolarised. So a stack's barriers are for the film's middle, between faces whose own can differ by 2 eV. An insulator that is grown on a sheet may meet it quite differently, and its screening of the sheet's gap isn't included.", "A stack has a gap if r²SCAN gives it over 0.3 eV at its one k-point. The others are averaged in, and the mean is unsound if they are the majority.", "By our own rule, a cell is partly crystallised if its cations' strongest Bragg peak is over half a perfect crystal's. Glassy ones have 0.15 to 0.4 of it, and some lie between.", "The hybrid's gaps of these glasses can miss those of real films by about 2 eV either way. Silica's is 9.9 eV against a measured 8.9 (Afanas'ev and Stesmans, 2000).", "The quick quench leaves defects in some films, such as molecules of water, or silicon with under four anions."], "this_stack": {"electron_barrier_ev": 1.69, "hole_barrier_ev": 3.411, "r2scan_gap_at_one_k_point_ev": 2.001}, "mean_of_all_stacks": {"electron_barrier_ev": 1.999, "hole_barrier_ev": 3.102, "percent_with_a_gap": 100.0}, "partly_crystallised": false, "strongest_bragg_peak_of_the_cations": 0.301, "closest_pair_across_without_hydrogen": {"atoms": "Se–O", "angstrom": 2.99}, "hydrogens_on_no_anion": 0, "oxygens_with_two_or_more_hydrogens": 0, "silicons_with_under_four_anions": 0, "quench_ps": 13.8, "structure_from_learned_potential": {"lattice_angstrom": [[11.46, 0.0, 0.0], [-5.73, 9.924, 0.0], [0.0, 0.0, 26.07]], "sites_fractional": [["Mo", 0.1828, 0.664, 0.0621], ["Se", 0.8489, 0.3302, 0.9987], ["Se", 0.849, 0.3316, 0.1257], ["Mo", 0.3495, 0.9982, 0.0617], ["Se", 0.0164, 0.6638, 0.9984], ["Se", 0.0146, 0.6635, 0.1249], ["Mo", 0.1831, 0.1651, 0.0619], ["Se", 0.8493, 0.8313, 0.9985], ["Se", 0.85, 0.8313, 0.1254], ["Mo", 0.3507, 0.4986, 0.0629], ["Se", 0.0165, 0.1655, 0.9988], ["Se", 0.0167, 0.1652, 0.1256], ["Mo", 0.5173, 0.8308, 0.0623], ["Se", 0.1849, 0.4981, 0.9997], ["Se", 0.1824, 0.4983, 0.126], ["Mo", 0.516, 0.3314, 0.0621], ["Se", 0.1829, 0.9982, 0.9983], ["Se", 0.1824, 0.9981, 0.1249], ["Mo", 0.6826, 0.6647, 0.0621], ["Se", 0.3499, 0.3325, 0.9988], ["Se", 0.3492, 0.3305, 0.1256], ["Mo", 0.8503, 0.9982, 0.0623], ["Se", 0.5159, 0.664, 0.9987], ["Se", 0.5174, 0.6653, 0.1261], ["Mo", 0.6825, 0.1639, 0.0624], ["Se", 0.3499, 0.8307, 0.9986], ["Se", 0.3506, 0.8318, 0.1247], ["Mo", 0.8483, 0.4972, 0.0615], ["Se", 0.5165, 0.1647, 0.9985], ["Se", 0.5154, 0.1642, 0.1255], ["Mo", 0.016, 0.8311, 0.0617], ["Se", 0.6817, 0.4978, 0.9985], ["Se", 0.6827, 0.4978, 0.1253], ["Mo", 0.0164, 0.3315, 0.0623], ["Se", 0.6836, 0.9971, 0.9994], ["Se", 0.6836, 0.9981, 0.1259], ["Si", 0.1922, 0.7753, 0.2808], ["O", 0.8519, 0.5491, 0.8879], ["O", 0.1363, 0.3776, 0.6944], ["O", 0.3754, 0.6724, 0.4335], ["O", 0.2877, 0.4037, 0.4508], ["O", 0.5513, 0.1216, 0.5663], ["O", 0.278, 0.9209, 0.3976], ["O", 0.6644, 0.3013, 0.8528], ["O", 0.4755, 0.1152, 0.3492], ["O", 0.3763, 0.1227, 0.6173], ["O", 0.0429, 0.0427, 0.5373], ["O", 0.895, 0.6686, 0.7962], ["O", 0.9709, 0.6197, 0.6937], ["O", 0.3338, 0.1553, 0.5295], ["O", 0.1908, 0.0922, 0.3415], ["Hf", 0.7213, 0.4863, 0.8285], ["O", 0.8003, 0.8129, 0.4893], ["O", 0.6994, 0.9805, 0.5573], ["Hf", 0.279, 0.5627, 0.567], ["O", 0.6483, 0.6574, 0.5839], ["Hf", 0.4657, 0.0044, 0.6405], ["O", 0.5432, 0.1528, 0.452], ["Si", 0.199, 0.5256, 0.6724], ["O", 0.7337, 0.3387, 0.3618], ["Hf", 0.2445, 0.2793, 0.388], ["Hf", 0.5058, 0.5142, 0.6268], ["Hf", 0.9633, 0.9298, 0.676], ["O", 0.8082, 0.2954, 0.7011], ["O", 0.7943, 0.1895, 0.8014], ["Si", 0.9328, 0.1959, 0.4163], ["Si", 0.7812, 0.0477, 0.6111], ["Hf", 0.6808, 0.116, 0.7291], ["O", 0.0379, 0.4379, 0.9012], ["O", 0.6948, 0.1623, 0.2861], ["O", 0.5718, 0.5195, 0.8403], ["Hf", 0.0916, 0.9014, 0.3735], ["O", 0.3162, 0.4881, 0.8441], ["O", 0.6771, 0.4193, 0.7538], ["Hf", 0.1381, 0.7396, 0.6481], ["Hf", 0.3589, 0.9914, 0.7525], ["O", 0.1928, 0.8966, 0.5267], ["Hf", 0.1124, 0.4896, 0.3344], ["O", 0.0818, 0.7855, 0.3169], ["O", 0.1281, 0.0997, 0.6476], ["O", 0.7962, 0.7915, 0.7299], ["O", 0.8213, 0.9442, 0.6364], ["Si", 0.908, 0.81, 0.7736], ["O", 0.509, 0.6709, 0.785], ["O", 0.232, 0.8313, 0.7913], ["Hf", 0.1915, 0.244, 0.7168], ["O", 0.5436, 0.086, 0.7931], ["O", 0.5588, 0.6149, 0.4842], ["O", 0.8534, 0.4419, 0.604], ["O", 0.0297, 0.3557, 0.4202], ["O", 0.3153, 0.1412, 0.7465], ["O", 0.0388, 0.1387, 0.4043], ["Hf", 0.7112, 0.6779, 0.4297], ["O", 0.7471, 0.9887, 0.7495], ["Hf", 0.7975, 0.4469, 0.6744], ["O", 0.2244, 0.4035, 0.3429], ["Hf", 0.5608, 0.2867, 0.3944], ["Hf", 0.1171, 0.4021, 0.84], ["Si", 0.4041, 0.9546, 0.3568], ["O", 0.062, 0.5131, 0.7991], ["Si", 0.4465, 0.5188, 0.8093], ["O", 0.9051, 0.8157, 0.4017], ["O", 0.1293, 0.5984, 0.3945], ["O", 0.31, 0.8343, 0.596], ["O", 0.3766, 0.2388, 0.4365], ["O", 0.4125, 0.9344, 0.4985], ["Si", 0.5177, 0.7978, 0.4173], ["O", 0.5221, 0.1472, 0.6983], ["O", 0.0014, 0.0771, 0.7266], ["Hf", 0.1907, 0.5305, 0.4519], ["O", 0.1753, 0.8253, 0.2243], ["O", 0.2035, 0.6461, 0.7079], ["O", 0.4344, 0.3408, 0.3495], ["Hf", 0.6031, 0.7921, 0.7287], ["Hf", 0.1699, 0.0289, 0.5829], ["O", 0.5625, 0.6567, 0.6787], ["Hf", 0.4512, 0.4147, 0.4917], ["O", 0.3417, 0.8838, 0.3025], ["O", 0.7877, 0.2584, 0.5104], ["Hf", 0.9615, 0.9891, 0.4695], ["O", 0.6115, 0.7429, 0.3903], ["O", 0.0403, 0.8605, 0.7364], ["O", 0.9056, 0.1969, 0.601], ["O", 0.9144, 0.9171, 0.8157], ["O", 0.9864, 0.1937, 0.8668], ["Hf", 0.6366, 0.073, 0.4981], ["O", 0.6242, 0.4712, 0.433], ["O", 0.4985, 0.9002, 0.3795], ["Hf", 0.6299, 0.7745, 0.5357], ["Hf", 0.4893, 0.3158, 0.7197], ["O", 0.2804, 0.9073, 0.6829], ["O", 0.6548, 0.074, 0.8846], ["O", 0.1268, 0.5546, 0.6203], ["Hf", 0.9204, 0.0903, 0.7956], ["O", 0.1357, 0.9974, 0.4446], ["O", 0.8156, 0.1611, 0.3745], ["O", 0.6154, 0.4288, 0.6582], ["O", 0.5432, 0.3627, 0.5533], ["O", 0.6681, 0.0558, 0.6473], ["O", 0.8614, 0.0983, 0.4658], ["O", 0.1774, 0.6282, 0.2806], ["O", 0.2119, 0.6715, 0.5138], ["O", 0.9376, 0.3575, 0.3076], ["O", 0.1066, 0.2627, 0.7861], ["O", 0.604, 0.8889, 0.4667], ["O", 0.0519, 0.8479, 0.6228], ["Hf", 0.0741, 0.6679, 0.766], ["O", 0.4456, 0.7295, 0.5537], ["Hf", 0.3251, 0.0431, 0.4656], ["O", 0.3992, 0.4006, 0.7651], ["Si", 0.4689, 0.2058, 0.5671], ["O", 0.4999, 0.9114, 0.7128], ["Si", 0.6654, 0.1681, 0.8362], ["Hf", 0.9249, 0.35, 0.5613], ["O", 0.3346, 0.5569, 0.641], ["O", 0.3641, 0.3384, 0.6707], ["O", 0.1073, 0.4285, 0.5247], ["O", 0.3718, 0.4536, 0.5572], ["Si", 0.2865, 0.8264, 0.5326], ["Si", 0.7932, 0.2549, 0.3317], ["H", 0.4564, 0.3949, 0.3192], ["H", 0.2691, 0.1084, 0.3217], ["H", 0.2417, 0.8336, 0.1996], ["H", 0.601, 0.1292, 0.2938], ["H", 0.9287, 0.1868, 0.8949], ["H", 0.6149, 0.0842, 0.9155], ["H", 0.9158, 0.6437, 0.8907], ["H", 0.9782, 0.4751, 0.8988]]}, "structure_after_r2scan": {"lattice_angstrom": [[11.46, 0.0, 0.0], [-5.73, 9.924, 0.0], [0.0, 0.0, 26.07]], "sites_fractional": [["Mo", 0.1889, 0.618, 0.0578], ["Se", 0.855, 0.2844, 0.9939], ["Se", 0.8559, 0.2854, 0.1215], ["Mo", 0.3549, 0.9515, 0.0575], ["Se", 0.0231, 0.6193, 0.9946], ["Se", 0.0216, 0.618, 0.1214], ["Mo", 0.1896, 0.1199, 0.057], ["Se", 0.8555, 0.7848, 0.9939], ["Se", 0.8562, 0.7852, 0.1217], ["Mo", 0.3566, 0.4523, 0.0583], ["Se", 0.0218, 0.1185, 0.9938], ["Se", 0.023, 0.1191, 0.1212], ["Mo", 0.5228, 0.7852, 0.0581], ["Se", 0.191, 0.4519, 0.9945], ["Se", 0.1888, 0.4515, 0.1217], ["Mo", 0.5223, 0.2857, 0.0579], ["Se", 0.1888, 0.952, 0.9935], ["Se", 0.1888, 0.9545, 0.1204], ["Mo", 0.6893, 0.6184, 0.0578], ["Se", 0.3569, 0.287, 0.9937], ["Se", 0.3556, 0.2849, 0.1216], ["Mo", 0.856, 0.9516, 0.0578], ["Se", 0.5226, 0.6188, 0.9941], ["Se", 0.5233, 0.6189, 0.1219], ["Mo", 0.6894, 0.1181, 0.0581], ["Se", 0.3558, 0.7845, 0.994], ["Se", 0.3553, 0.7852, 0.1213], ["Mo", 0.8553, 0.4515, 0.0575], ["Se", 0.5221, 0.1185, 0.9946], ["Se", 0.5219, 0.118, 0.1215], ["Mo", 0.0224, 0.7857, 0.0577], ["Se", 0.6881, 0.4515, 0.994], ["Se", 0.6892, 0.4517, 0.1216], ["Mo", 0.0224, 0.2855, 0.0576], ["Se", 0.6892, 0.9509, 0.9944], ["Se", 0.6899, 0.952, 0.1218], ["Si", 0.1972, 0.7864, 0.2811], ["O", 0.8553, 0.5644, 0.8877], ["O", 0.1324, 0.3902, 0.6954], ["O", 0.3755, 0.6827, 0.4362], ["O", 0.2861, 0.4141, 0.4523], ["O", 0.5496, 0.1335, 0.5681], ["O", 0.2767, 0.931, 0.3988], ["O", 0.6639, 0.3156, 0.8545], ["O", 0.4764, 0.1262, 0.3518], ["O", 0.3727, 0.1345, 0.6182], ["O", 0.0421, 0.0567, 0.5373], ["O", 0.8928, 0.682, 0.7966], ["O", 0.9688, 0.634, 0.6951], ["O", 0.3319, 0.1669, 0.5303], ["O", 0.1829, 0.1004, 0.3427], ["Hf", 0.7204, 0.4999, 0.8299], ["O", 0.7993, 0.8265, 0.4909], ["O", 0.6988, 0.9945, 0.559], ["Hf", 0.2782, 0.5756, 0.5682], ["O", 0.6483, 0.6694, 0.5858], ["Hf", 0.4622, 0.0169, 0.6422], ["O", 0.5427, 0.1662, 0.454], ["Si", 0.1948, 0.5381, 0.6733], ["O", 0.7329, 0.3516, 0.3639], ["Hf", 0.2428, 0.2885, 0.3897], ["Hf", 0.5028, 0.5284, 0.6285], ["Hf", 0.9631, 0.9444, 0.677], ["O", 0.804, 0.31, 0.702], ["O", 0.7907, 0.2037, 0.8019], ["Si", 0.9292, 0.2078, 0.4174], ["Si", 0.7792, 0.0619, 0.6129], ["Hf", 0.6779, 0.131, 0.7304], ["O", 0.0427, 0.4612, 0.9017], ["O", 0.6934, 0.1771, 0.2869], ["O", 0.5716, 0.5332, 0.8417], ["Hf", 0.0899, 0.9098, 0.3744], ["O", 0.3156, 0.5027, 0.845], ["O", 0.6759, 0.4332, 0.755], ["Hf", 0.1353, 0.7532, 0.6493], ["Hf", 0.3547, 0.0047, 0.754], ["O", 0.1906, 0.9084, 0.5271], ["Hf", 0.1112, 0.4993, 0.3365], ["O", 0.0877, 0.8028, 0.3158], ["O", 0.126, 0.1132, 0.6478], ["O", 0.7934, 0.8045, 0.7309], ["O", 0.8194, 0.9579, 0.6378], ["Si", 0.9056, 0.8233, 0.7744], ["O", 0.5102, 0.6862, 0.7864], ["O", 0.2298, 0.844, 0.7924], ["Hf", 0.1895, 0.2578, 0.7185], ["O", 0.5404, 0.1035, 0.794], ["O", 0.5591, 0.6284, 0.4865], ["O", 0.851, 0.4568, 0.6059], ["O", 0.0255, 0.3678, 0.4215], ["O", 0.3118, 0.1555, 0.7472], ["O", 0.0361, 0.1516, 0.4062], ["Hf", 0.7105, 0.6889, 0.4321], ["O", 0.7471, 0.005, 0.7496], ["Hf", 0.7952, 0.4626, 0.6762], ["O", 0.2228, 0.4139, 0.3457], ["Hf", 0.559, 0.2979, 0.3956], ["Hf", 0.1168, 0.4169, 0.8417], ["Si", 0.4039, 0.9655, 0.3583], ["O", 0.0593, 0.524, 0.799], ["Si", 0.4468, 0.5339, 0.8109], ["O", 0.9041, 0.8244, 0.4034], ["O", 0.1298, 0.6108, 0.3962], ["O", 0.3065, 0.8462, 0.5972], ["O", 0.3743, 0.2487, 0.4377], ["O", 0.412, 0.9476, 0.5003], ["Si", 0.5172, 0.8092, 0.4197], ["O", 0.5178, 0.1604, 0.699], ["O", 0.001, 0.0908, 0.7279], ["Hf", 0.1896, 0.5415, 0.4534], ["O", 0.1833, 0.8272, 0.2229], ["O", 0.2014, 0.6597, 0.7086], ["O", 0.4313, 0.3506, 0.3506], ["Hf", 0.6027, 0.8073, 0.7301], ["Hf", 0.1678, 0.0426, 0.5835], ["O", 0.5589, 0.6735, 0.6794], ["Hf", 0.4507, 0.4278, 0.4927], ["O", 0.3449, 0.8965, 0.3037], ["O", 0.7878, 0.2718, 0.5134], ["Hf", 0.9596, 0.0014, 0.47], ["O", 0.6128, 0.7562, 0.3931], ["O", 0.0381, 0.8749, 0.737], ["O", 0.9031, 0.2119, 0.6036], ["O", 0.9128, 0.9318, 0.8162], ["O", 0.983, 0.2101, 0.8674], ["Hf", 0.6371, 0.0865, 0.4997], ["O", 0.6192, 0.4812, 0.4351], ["O", 0.4971, 0.9104, 0.3816], ["Hf", 0.6305, 0.7878, 0.5381], ["Hf", 0.4875, 0.3302, 0.7211], ["O", 0.2771, 0.9193, 0.6844], ["O", 0.6524, 0.0827, 0.8837], ["O", 0.1225, 0.5662, 0.6211], ["Hf", 0.9188, 0.105, 0.7965], ["O", 0.1345, 0.0106, 0.4447], ["O", 0.8126, 0.1723, 0.3753], ["O", 0.6132, 0.4448, 0.6598], ["O", 0.5415, 0.3741, 0.5538], ["O", 0.6649, 0.0678, 0.649], ["O", 0.8565, 0.1094, 0.4668], ["O", 0.1819, 0.6393, 0.2839], ["O", 0.2119, 0.6842, 0.5149], ["O", 0.936, 0.3704, 0.3092], ["O", 0.1051, 0.2776, 0.7871], ["O", 0.6017, 0.9001, 0.4692], ["O", 0.0505, 0.8619, 0.6236], ["Hf", 0.0724, 0.6801, 0.7675], ["O", 0.4459, 0.7428, 0.5562], ["Hf", 0.323, 0.0544, 0.4663], ["O", 0.3994, 0.4167, 0.7662], ["Si", 0.4668, 0.2173, 0.5681], ["O", 0.497, 0.9269, 0.7148], ["Si", 0.6625, 0.1814, 0.8374], ["Hf", 0.925, 0.3659, 0.5638], ["O", 0.3306, 0.5687, 0.6421], ["O", 0.3621, 0.3517, 0.6719], ["O", 0.1061, 0.4406, 0.5265], ["O", 0.3712, 0.467, 0.5583], ["Si", 0.2852, 0.839, 0.5338], ["Si", 0.7911, 0.2678, 0.333], ["H", 0.4524, 0.4047, 0.3202], ["H", 0.2483, 0.1158, 0.3162], ["H", 0.236, 0.8119, 0.1978], ["H", 0.599, 0.1436, 0.2933], ["H", 0.9253, 0.2015, 0.8958], ["H", 0.6042, 0.0807, 0.9144], ["H", 0.9172, 0.6585, 0.8936], ["H", 0.976, 0.4902, 0.9001]]}, "definitions": "The barrier for holes is the channel's valence edge less the insulator's, and that for electrons is the insulator's conduction edge less the channel's. By our own rule, the glass's valence edge passes over one filled level for every 20 anions, which in oxides usually puts it 0.2 to 0.7 eV under the highest, and with nitrogen can put it further. Its conduction edge passes over up to as many empty levels that are spread over fewer than ten atoms.", "run_times": ["r²SCAN and HSE06 on the channel in our DFT code, 2 runs (3 to 12 atoms): 10 to 58 s each on 16 vCPUs (AMD EPYC).", "melt, quench and vibrations of the glass with PET-MAD, 6 runs (102 atoms): 1,969 to 2,621 s each on 4 vCPUs (AMD EPYC).", "r²SCAN relaxation of the glass in our DFT code, 6 runs (102 atoms): 174 to 953 s each on 16 vCPUs (AMD EPYC, Intel Xeon).", "levels of the glass in our DFT code, once with HSE06 and twice with dielectric-dependent PBE0, 6 runs (102 atoms): 341 to 704 s each on 16 vCPUs (AMD EPYC, Intel Xeon).", "melt and quench of the film with PET-MAD, 16 runs (132 atoms): 1,466 to 2,608 s each on 4 vCPUs (AMD EPYC).", "relaxation of the sheet on the film with PET-MAD and D3, 16 runs (168 atoms): 446 to 769 s each on 4 vCPUs (AMD EPYC).", "r²SCAN+rVV10 relaxation of the stack in our DFT code, 16 runs (168 atoms): 84 to 420 s each on 16 vCPUs (AMD EPYC, Intel Xeon)."]}